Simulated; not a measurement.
{"series": "Loss of OPh from M(NMe2)3(OPh) as a radical, in the gas", "what_changes": "the central atom, M", "about": "These values are gathered from the members' own records, and the series may have further members that aren't given here. A pair of members is compared in the methods that have both. The methods disagree on it if two put it in opposite orders, each by more than any stated margin, and it's otherwise too close to tell if one is within that margin. Signs are counted likewise. A percentage is null where the mean size is within the margin. Agreement between methods doesn't show that they're right.", "quantities": [{"quantity": "the reaction's enthalpy at 298 K, in kJ/mol", "methods_and_checks": [{"for": ["Ti(NMe2)3(OPh)", "Zr(NMe2)3(OPh)", "Hf(NMe2)3(OPh)"], "about": "Single points, in Gaussian bases, on PBE0-D3(BJ) structures, with shared vibrational and spin–orbit terms. CCSD(T) is in a triple-zeta basis, with MP2's correction to quadruple zeta. A member may never have been made. The check that follows covers only the members that are marked as within it. On 30 measured transition metals' bond enthalpies (nearly all to F, Cl or methyl, and none of them to Zr or Hf), ωB97M-V is off by a mean of 18 kJ/mol (4.8%), and passes the marks that were set beforehand."}, {"for": ["Si(NMe2)3(OPh)"], "about": "Single points, in Gaussian bases, on PBE0-D3(BJ) structures, with shared vibrational and spin–orbit terms. CCSD(T) is in a triple-zeta basis, with MP2's correction to quadruple zeta. A member may never have been made. The check that follows covers only the members that are marked as within it. On 36 measured main-group bond enthalpies (nearly all to H, halogens or alkyls, and none of them to Ga or In), ωB97M-V is off by a mean of 10 kJ/mol (3.1%), and passes the marks that were set beforehand."}], "members": [{"member": "Ti(NMe2)3(OPh)", "note": "ωB97M-V's reaction energy is 32 kJ/mol below CCSD(T)'s 411 (both electronic), so the main value is unsure.", "ωB97M-V": 368.9, "PBE0-D3(BJ)": 370.4, "r²SCAN-D4": 384.0, "ωB97M(2)": 395.9, "CCSD(T)": 401.1}, {"member": "Zr(NMe2)3(OPh)", "ωB97M-V": 427.5, "PBE0-D3(BJ)": 410.3, "r²SCAN-D4": 403.8, "ωB97M(2)": 430.0, "CCSD(T)": 427.2}, {"member": "Hf(NMe2)3(OPh)", "ωB97M-V": 450.1, "PBE0-D3(BJ)": 430.7, "r²SCAN-D4": 424.5, "ωB97M(2)": 452.8, "CCSD(T)": 453.8}, {"member": "Si(NMe2)3(OPh)", "ωB97M-V": 451.1, "PBE0-D3(BJ)": 417.8, "r²SCAN-D4": 406.4, "ωB97M(2)": 448.1, "CCSD(T)": 445.7}], "agreement": {"margin": 4.0, "all methods": {"on_each_member's_sign": {"agree": 4, "disagree": 0}, "on_each_pair's_order": {"agree": 4, "disagree": 0, "too_close_to_tell": 2}}, "PBE0-D3(BJ) against ωB97M-V": {"on_each_member's_sign": {"agree": 4, "disagree": 0}, "on_each_pair's_order": {"agree": 5, "disagree": 0, "too_close_to_tell": 1}, "mean_difference": -17.1, "mean_absolute_difference_as_percent_of_the_mean_size": 4.2, "mean_absolute_difference_in_changes_between_members_as_percent_of_their_mean_size": 39.6}, "r²SCAN-D4 against ωB97M-V": {"on_each_member's_sign": {"agree": 4, "disagree": 0}, "on_each_pair's_order": {"agree": 4, "disagree": 0, "too_close_to_tell": 2}, "mean_difference": -19.7, "mean_absolute_difference_as_percent_of_the_mean_size": 6.4, "mean_absolute_difference_in_changes_between_members_as_percent_of_their_mean_size": 67.3}, "ωB97M(2) against ωB97M-V": {"on_each_member's_sign": {"agree": 4, "disagree": 0}, "on_each_pair's_order": {"agree": 5, "disagree": 0, "too_close_to_tell": 1}, "mean_difference": 7.3, "mean_absolute_difference_as_percent_of_the_mean_size": 2.1, "mean_absolute_difference_in_changes_between_members_as_percent_of_their_mean_size": 33.5}, "CCSD(T) against ωB97M-V": {"on_each_member's_sign": {"agree": 4, "disagree": 0}, "on_each_pair's_order": {"agree": 5, "disagree": 0, "too_close_to_tell": 1}, "mean_difference": 7.55, "mean_absolute_difference_as_percent_of_the_mean_size": 2.5, "mean_absolute_difference_in_changes_between_members_as_percent_of_their_mean_size": 43.4}}}, {"quantity": "the length of the bond that breaks, in Å", "methods_and_checks": ["Relaxed in PBE0-D3(BJ), in the DFT code. On 33 measured gas-phase bond lengths, PBE0-D3(BJ) is off by a mean of 0.009 Å (0.5%), and passes the marks that were set beforehand."], "members": [{"member": "Ti(NMe2)3(OPh)", "PBE0-D3(BJ)": 1.852}, {"member": "Zr(NMe2)3(OPh)", "PBE0-D3(BJ)": 1.984}, {"member": "Hf(NMe2)3(OPh)", "PBE0-D3(BJ)": 1.966}, {"member": "Si(NMe2)3(OPh)", "PBE0-D3(BJ)": 1.666}]}]}